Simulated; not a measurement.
{"formula": "Mn2CuSn2", "space_group": "Pmma", "property": "orbital make-up of the electronic states", "method": {"name": "r²SCAN, with Löwdin's projections of the states", "program": "our DFT code", "known_error": "In our tests on 61 crystals, our DFT code and VASP agreed within 0.05 eV on a centre and 1 point on a share nine times in ten, but another choice of orbitals often changes a share by 10 to 60% of itself, and typically moves a centre by 0.1 eV, or by 0.3 for an early metal's d and 0.7 for a metal's p."}, "notes": ["Our DFT code projects the states on free atoms' orbitals, made orthogonal by Löwdin's method, and our own script averages over energy, so counts and shares are approximate.", "A shell's centre is the mean energy of the middle 80% of its filled states, over all its element's atoms, and its marks are the means around their 10% and 90% points. Its count includes its share of the bonds, so a formally empty shell has one too.", "Energies are from the Fermi level, and states are counted down to −12 eV, or −17 for Sn 5s and Sn 5p. A shell may have gaps between its marks, so its centre is a mean and needn't be a level. Weight in a distant band can pull a mark far out, and the centre too.", "Densities of states are of both spins, and are converged to about 5%, except beside narrow peaks and in dips. Those at the Fermi level are averaged over about 0.1 eV, so beside a steep edge they take in its tail.", "The rest of the states lies in shells that aren't named, such as most elements' outer s, or in no orbital, as between the atoms. Most metals' empty p shells aren't projected on, so their neighbours' counts and shares take in part of that weight.", "These states are calculated without spin–orbit coupling, which would split Sn 5p.", "The remaining notes are on the crystal's structure and ground state.", "r²SCAN puts grey tin, the reference for Sn, about 0.1 eV per atom too far below white tin, the metal (against the real difference in Mehl et al., arXiv:2010.07168). So a metal's formation energy can be about 0.1 eV too high for each Sn atom, as our fit to measured intermetallics also finds, with a wide scatter. That changes its energy above the hull only where elemental Sn is a competing phase.", "r²SCAN can give a metal moments that are too large, or that the real one lacks, and can choose the wrong order.", "r²SCAN's large moments on Mn made several metals' volumes over 5% too large in our tests."], "caution": "The crystal's structure or ground state is in some doubt; see the notes after the results.", "values": {"filled_shells": {"Mn 3d": {"electrons_per_atom": 5.8, "centre_eV": -2.8, "lower_mark_eV": -4.5, "upper_mark_eV": -0.9}, "Cu 3d": {"electrons_per_atom": 9.8, "centre_eV": -3.04, "lower_mark_eV": -4.0, "upper_mark_eV": -2.2}, "Sn 5s": {"electrons_per_atom": 1.5, "centre_eV": -7.89, "lower_mark_eV": -9.9, "upper_mark_eV": -3.3}, "Sn 5p": {"electrons_per_atom": 3.1, "centre_eV": -3.33, "lower_mark_eV": -6.5, "upper_mark_eV": -0.9}}, "states_at_the_fermi_level_per_eV_per_atom": 0.41, "mean_states_per_eV_per_atom_in_ranges_from_the_fermi_level": {"−1.5 to 0 eV": 0.52, "−0.3 to 0 eV": 0.48, "0 to 0.3 eV": 0.44, "0 to 1.5 eV": 0.6}, "shares_at_the_fermi_level_percent": {"Mn 3d": 56, "Sn 5p": 28, "Cu 3d": 4, "Sn 5s": 4, "the rest": 9}, "states_at_the_fermi_level_per_eV_per_atom_of_its_element": {"Mn 3d": 0.56, "Cu 3d": 0.08, "Sn 5s": 0.036, "Sn 5p": 0.28}}, "structure": {"cell": {"a": 5.396, "b": 4.318, "c": 7.601}, "sites": [["Mn", "2a", 0, 0, 0], ["Mn", "2e", 0.25, 0, 0.351], ["Cu", "2d", 0, 0.5, 0.5], ["Sn", "2e", 0.25, 0, 0.6951], ["Sn", "2f", 0.25, 0.5, 0.1302]], "relaxed_in": "r²SCAN", "starting_structure": "a calculated one from the Open Quantum Materials Database"}, "ground_state": {"method": "r²SCAN", "program": "our DFT code", "energy_above_hull_meV_per_atom": 76, "magnetic_order": "antiferromagnetic", "kind_of_order_is_decided_in_this_method": false}, "notes_on_the_results": {"notes": ["Within 1.5 eV of the Fermi level the density of states, per eV and atom and averaged over about 0.1 eV, is highest (0.80) at +1.40 eV. Within 1.5 eV of the Fermi level it is lowest (0.40) at +0.05 eV.", "The remaining notes are on the crystal's structure and ground state.", "The magnetic order is undecided, since the lowest states are too close to rank with confidence."]}, "run_times": {"this_property": ["Our DFT code, r²SCAN single point with density of states (20 atoms, 168 k-points, 900-point k-mesh for the density of states, spin-polarised): 97 s on 16 vCPUs (AMD EPYC)."]}}